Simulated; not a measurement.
{"formula": "ZrSnCl6", "space_group": "R-3", "property": "refractive index and optical absorption", "method": {"name": "r²SCAN+rVV10 by independent particles, moved to HSE06's gap, without excitons, local fields, phonons or spin–orbit coupling", "program": "dft", "known_error": "In our tests on 54 crystals with direct gaps over 1.2 eV, it missed the refractive index measured below the gap by 3% on average, while Abbe numbers were about a quarter too high, and absorption near the edge was often only half the measured."}, "notes": ["The onsets share the error of HSE06's gap. In our tests on 31 oxides and halides of Zn, Cd, Ga, In, Ge, Sn or Sb, HSE06's gap was nearly always narrower than the measured one, by 0.55 eV on average.", "Coordinates of k are in the reciprocal axes of the conventional cell.", "The remaining notes are on the crystal's structure and ground state.", "The gap of a halide in r²SCAN+rVV10 is typically 25 to 35% too narrow, by our tests."], "caution": "The crystal's structure or ground state is in some doubt; see the notes after the results.", "structure": {"cell": {"a": 6.444, "c": 17.99}, "sites": [["Zr", "3a", 0, 0, 0], ["Sn", "3b", 0, 0, 0.5], ["Cl", "18f", 0.0275, 0.328, 0.9214]], "relaxed_in": "r²SCAN+rVV10", "starting_structure": "a calculated one from the Alexandria database"}, "values": {"refractive_index_at_long_wavelengths": 2.12, "electronic_permittivity": 4.48, "refractive_index_at_589_nm": 2.25, "refractive_index_at_589_nm_by_polarisation": {"across c": 2.23, "along c": 2.27}, "birefringence_at_long_wavelengths": 0.021, "birefringence_at_589_nm": 0.037, "abbe_number": 9.8, "onset_of_direct_absorption_at_1_per_μm_eV": 3.19, "onset_above_band_gap_eV": 0.1, "onset_of_direct_absorption_at_10_per_μm_eV": 3.28, "direct_absorption_at_589_nm_per_μm": 0, "efficiency_of_an_ideal_solar_cell_0.5_μm_thick_by_direct_absorption_percent": 2.8}, "ground_state": {"method": "r²SCAN+rVV10", "program": "dft", "energy_above_hull_meV_per_atom": 17, "magnetic_order": "none"}, "notes_on_the_results": {"notes": ["Every transition is moved up by 0.66 eV, which makes the least direct gap 3.19 eV, as in HSE06. The band gap in HSE06 is 3.09 eV, and without phonons nothing is absorbed between the two.", "The transition across r²SCAN+rVV10's least direct gap, at the zone-boundary point k = (0.5, 0, 0.5), is allowed: its Kane energy 2|p|²/m is 1.54 eV, as a mean over polarisations (0.90 across c and 2.8 along c).", "Up to 10 eV, the mean ε₂, smoothed by 0.1 eV, has peaks of 5.0 at 3.6 eV, 7.1 at 5.3 eV, 4.8 at 6.9 eV and 3.5 at 8.4 eV.", "Sunlight (AM1.5G) offers 1.4 mA/cm² above the band gap of 3.09 eV, of which a film 500 nm thick on a mirror, with no reflection at its front, absorbs 1.1 by direct transitions. With only the radiative loss of a perfect absorber with that gap, a film's efficiency would be 2.8%.", "The remaining notes are on the crystal's structure and ground state.", "Another structure of this formula, one built by analogy with a form of HfSnCl₆, in space group P-31c, lies 7 meV per atom below the crystal."]}, "run_times": {"this_property": ["HSE06 single point with band energies (8 atoms, 50 k-points, bands at 5 k-points): 9 s on 16 vCPUs (AMD EPYC).", "r²SCAN+rVV10 single point with independent-particle optics (8 atoms, 98 k-points, 79 bands, k·p interpolation between the k-points): 13 s on 4 vCPUs (AMD EPYC).", "r²SCAN+rVV10 single point with independent-particle optics (8 atoms, 98 k-points, 1 k-point for the optics, 23 empty bands): 15 s on 4 vCPUs (AMD EPYC).", "Together these used 4.3 vCPU-minutes."]}}